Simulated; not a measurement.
{"formula": "Sn3(P2O7)2", "space_group": "P2_1/c", "property": "relaxed structure and formation energy", "method": {"name": "r²SCAN", "program": "dft", "known_error": "On oxides and halides in our tests, it missed measured formation enthalpies by 0.07 eV per atom and volumes by 1% on average. Its competing phases and elements may have used any of our builds. Put on one zero, their energies agreed within 0.13 meV per atom in nine of ten, but about one magnetic run in fifty ended in another state."}, "notes": ["The values with spin–orbit coupling rest on a further run, with no atom moved. All the others leave it out.", "The hull is built from a list of measured and predicted phases of these elements, in the same method. Most of those were relaxed by a learned potential and then loosely by DFT, which in a few left the potential's cell as it was.", "A label such as Sn1 counts that element's sites, in the structure's order.", "The formation energy is relative to grey Sn, black P (measured enthalpies usually start from red P or else from white P, which lies higher) and O₂ molecules.", "The gap in r²SCAN is typically 20 to 30% too narrow, by our tests."], "caution": "Some of these results are doubtful; see the notes after them.", "structure": {"cell": {"a": 9.184, "b": 8.867, "c": 7.804, "beta": 106.95}, "sites": [["Sn", "2a", 0, 0, 0], ["Sn", "4e", 0.3033, 0.0706, 0.706], ["P", "4e", 0.1385, 0.6836, 0.8716], ["P", "4e", 0.3341, 0.0298, 0.2854], ["O", "4e", -0.0037, 0.1385, 0.7895], ["O", "4e", 0.1489, 0.5943, 1.0389], ["O", "4e", 0.1368, 0.6469, 0.4033], ["O", "4e", 0.194, 0.0988, 0.1461], ["O", "4e", 0.289, 0.6446, 0.8126], ["O", "4e", 0.362, 0.1115, 0.4619], ["O", "4e", 0.5318, 0.5289, 0.2881]], "relaxed_in": "r²SCAN", "before_relaxation": {"source": "a calculated one from the Alexandria database", "space_group": "P2_1/c", "cell": {"a": 8.885, "b": 9.053, "c": 8.497, "beta": 106.7}, "sites": [["Sn", "2a", 0, 0, 0], ["Sn", "4e", 0.2589, 0.0804, 0.6346], ["P", "4e", 0.1287, 0.6965, 0.8371], ["P", "4e", 0.3482, 0.0113, 0.2746], ["O", "4e", 0.0004, 0.1566, 0.8242], ["O", "4e", 0.1205, 0.6047, 0.9842], ["O", "4e", 0.1218, 0.6369, 0.368], ["O", "4e", 0.2177, 0.0761, 0.1261], ["O", "4e", 0.2944, 0.6592, 0.8005], ["O", "4e", 0.3551, 0.1019, 0.4277], ["O", "4e", 0.4978, 0.5006, 0.2669]]}}, "values": {"formation_energy_eV_per_atom": -2.111, "energy_above_hull_meV_per_atom": 34, "cohesive_energy_eV_per_atom": 5.12, "band_gap_eV": 4.06, "gap_is_direct": false, "least_direct_gap_eV": 4.1, "density_g_per_cm3": 3.85, "volume_Å3_per_atom": 14.47, "magnetic_order": "none", "formation_energy_with_spin_orbit_eV_per_atom": -2.107, "band_gap_with_spin_orbit_eV": 4.05, "least_direct_gap_with_spin_orbit_eV": 4.1, "dimensions_of_bonding": 3, "is_polar": false, "nearest_neighbours_Å": {"P–O": 1.5, "Sn–O": 2.01}, "neighbours": {"Sn1": "6 O (2 at 2.01, 2 at 2.04 and 2 at 2.10 Å) [SnO₆ octahedron]", "Sn2": "3 O (1 at 2.16, 1 at 2.18 and 1 at 2.19 Å) [distorted SnO₃ trigonal pyramid]", "P1 and P2": "4 O at 1.50 to 1.63 Å", "O1, O2, O3, O4, O6 and O7": "1 P at 1.50 to 1.55 Å and 1 Sn at 2.01 to 2.19 Å (P–O–Sn 129 to 137°)", "O5": "2 P at 1.62 and 1.63 Å (121° apart)"}, "lowest_mixture_of_other_formulas": [{"formula": "Sn2P2O7", "space_group": "P-1", "share_of_atoms": 0.524, "formation_energy_eV_per_atom": -2.061, "structure_is_from": "the Materials Project"}, {"formula": "SnP2O7", "space_group": "P-1", "share_of_atoms": 0.476, "formation_energy_eV_per_atom": -2.238, "structure_is_from": "the Materials Project"}], "energy_above_that_mixture_meV_per_atom": 34}, "notes_on_the_results": {"notes": ["DFT reaches this structure both by itself and after a learned potential has taken the relaxation's first steps. No distortion of lower symmetry was looked for, except any that an order of spins or orbitals brings, so the crystal may be unstable against one.", "The crystal's relaxation moved far from the starting structure.", "Through its 6 O, Sn1 shares corners with 6 P. Through its 3 O, Sn2 shares corners with 3 P. Through its 4 O, each P shares corners with 3 Sn and 1 P (P–O–P 121°).", "No moments survive from a start with parallel spins.", "The band gap is indirect, from a point near k = (0.54, 0, −0.19) to the zone-boundary point k = (0.5, 0.5, −0.5). The least direct gap lies at a point near k = (0.56, 0.1, −0.29). Here k is in the reciprocal axes of the conventional cell."]}, "run_times": {"relaxation_and_ground_state": ["The learned potential PET-MAD, first guess at the structure, which DFT may not use (42 atoms): 16 s on 4 vCPUs (AMD EPYC).", "r²SCAN single point, 3 runs (42 atoms): from 10 s to 29 s (both of those: 16 k-points, spin-polarised) on 16 vCPUs, summing to 54 s.", "r²SCAN single point (42 atoms, 12 k-points): 16 s on 4 vCPUs (Intel Xeon).", "r²SCAN relaxation, 3 runs (42 atoms): from 9 s (12 k-points, 2 steps) to 15 s (12 k-points, 11 steps) on 16 vCPUs, summing to 36 s.", "r²SCAN single point with band energies, 3 runs (42 atoms, 16 k-points): from 12 s (bands at 10 k-points) to 59 s (bands at 37 k-points) on 16 vCPUs, summing to 96 s.", "r²SCAN+SOC single point with band energies (42 atoms, 12 k-points, bands at 16 k-points): 41 s on 16 vCPUs (Intel Xeon).", "Together these used 63 vCPU-minutes."]}}